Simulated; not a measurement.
{"series": "Crystals in Pbam with 4+4+4+4 B, 4 Sc and 4 X in the primitive cell: Hall coefficients", "what_changes": "the element X, and at times its site or the structure's type", "about": "These values are gathered from the members' own records, and the series may have further members that aren't given here. A pair of members is compared in the methods that have both. The methods disagree on it if two put it in opposite orders, each by more than any stated margin, and it's otherwise too close to tell if one is within that margin. Signs are counted likewise. A percentage is null where the mean size is within the margin. Agreement between methods doesn't show that they're right.", "quantities": [{"quantity": "the mean weak-field Hall coefficient at 295 K, for equal mean free paths, in 1e-10 m³/C", "methods_and_checks": ["Plane-wave PAW DFT, on perfect crystals at zero pressure, some of which may really be disordered, or stable only at another pressure or temperature. The main method is r²SCAN. Every method takes the main one's 0 K lattice. The transport is semiclassical, and the scattering isn't calculated: all states are assumed to have equal paths. The mean is a third of the Hall tensor's trace, and is negative for electrons. Our Hall coefficients missed their lab check, which was fixed beforehand for equal paths. In 15 nonmagnetic compounds at room temperature, two of them silicides and none an aluminide, the main method's differed from the measured ones by a median 59%, with one sign wrong, and 5 of 14 elements' signs were wrong too. For equal times the compounds' differed by 57%, with no sign wrong. With the phonons' own scattering they differed by 39%, with no sign wrong, in the 14 that gave a value. Most of the measurements are of films or were read off figures, and three doubtful ones were left out. Other studies of three of our worst misses, which we looked for only afterwards, differ from those used by up to tenfold and lie nearer to ours, so these figures may overstate our errors up to twofold."], "members": [{"member": "ScFeB4 (Pbam)", "note": "For a field along at least one axis, the Hall coefficient's sign depends on the scattering.", "r²SCAN": -3.17, "PBEsol": -3.34, "LAK": -4.04, "HSE06": -11.6}, {"member": "ScCoB4 (Pbam)", "note": "In HSE06 the program warned of a possible lower state, with a gap or unpaired spins, though true metals can get that warning too. None was searched for. The mean Hall coefficient's sign depends on the scattering: r²SCAN's for equal paths is the opposite of that for equal times, and so may be wrong. In r²SCAN its bands' parts of the mean Hall coefficient for equal paths nearly cancel, so unequal scattering could change even its sign.", "r²SCAN": -0.697, "PBEsol": -0.617, "LAK": -1.21, "HSE06": -1.25}, {"member": "ScNiB4 (Pbam)", "note": "In HSE06 the program warned of a possible lower state, with a gap or unpaired spins, though true metals can get that warning too. None was searched for. The mean Hall coefficient's sign depends on the scattering: r²SCAN's for equal paths is the opposite of that for equal times, and so may be wrong. In r²SCAN its bands' parts of the mean Hall coefficient for equal paths nearly cancel, so unequal scattering could change even its sign. In r²SCAN its ρλ differs 2.8-fold between directions, so a polycrystal's Hall coefficient can lie far from this mean.", "r²SCAN": -0.212, "PBEsol": -0.109, "LAK": -0.51, "HSE06": -2.3}], "agreement": {"margin": 0.05, "all methods": {"on_each_member's_sign": {"agree": 3, "disagree": 0}, "on_each_pair's_order": {"agree": 2, "disagree": 1}}, "PBEsol against r²SCAN": {"on_each_member's_sign": {"agree": 3, "disagree": 0}, "on_each_pair's_order": {"agree": 3, "disagree": 0}, "mean_difference": 0.00433, "mean_absolute_difference_as_percent_of_the_mean_size": 8.7, "mean_absolute_difference_in_changes_between_members_as_percent_of_their_mean_size": 9.2}, "LAK against r²SCAN": {"on_each_member's_sign": {"agree": 3, "disagree": 0}, "on_each_pair's_order": {"agree": 3, "disagree": 0}, "mean_difference": -0.56, "mean_absolute_difference_as_percent_of_the_mean_size": 41.2, "mean_absolute_difference_in_changes_between_members_as_percent_of_their_mean_size": 19.3}, "HSE06 against r²SCAN": {"on_each_member's_sign": {"agree": 3, "disagree": 0}, "on_each_pair's_order": {"agree": 2, "disagree": 1}, "mean_difference": -3.69, "mean_absolute_difference_as_percent_of_the_mean_size": 271.4, "mean_absolute_difference_in_changes_between_members_as_percent_of_their_mean_size": 266.3}}}, {"quantity": "the mean weak-field Hall coefficient at 295 K, for equal relaxation times, in 1e-10 m³/C", "methods_and_checks": ["Plane-wave PAW DFT, on perfect crystals at zero pressure, some of which may really be disordered, or stable only at another pressure or temperature. The main method is r²SCAN. Every method takes the main one's 0 K lattice. The transport is semiclassical, and the scattering isn't calculated: all states are assumed to have equal times. The mean is a third of the Hall tensor's trace, and is negative for electrons. Our Hall coefficients missed their lab check, which was fixed beforehand for equal paths. In 15 nonmagnetic compounds at room temperature, two of them silicides and none an aluminide, the main method's differed from the measured ones by a median 59%, with one sign wrong, and 5 of 14 elements' signs were wrong too. For equal times the compounds' differed by 57%, with no sign wrong. With the phonons' own scattering they differed by 39%, with no sign wrong, in the 14 that gave a value. Most of the measurements are of films or were read off figures, and three doubtful ones were left out. Other studies of three of our worst misses, which we looked for only afterwards, differ from those used by up to tenfold and lie nearer to ours, so these figures may overstate our errors up to twofold."], "members": [{"member": "ScFeB4 (Pbam)", "note": "For a field along at least one axis, the Hall coefficient's sign depends on the scattering.", "r²SCAN": -4.26, "PBEsol": -4.56, "LAK": -5.35, "HSE06": -48.2}, {"member": "ScCoB4 (Pbam)", "note": "In HSE06 the program warned of a possible lower state, with a gap or unpaired spins, though true metals can get that warning too. None was searched for. The mean Hall coefficient's sign depends on the scattering: r²SCAN's for equal paths is the opposite of that for equal times, and so may be wrong. In r²SCAN its bands' parts of the mean Hall coefficient for equal paths nearly cancel, so unequal scattering could change even its sign.", "r²SCAN": 1.76, "PBEsol": 1.28, "LAK": 1.45, "HSE06": 1.29}, {"member": "ScNiB4 (Pbam)", "note": "In HSE06 the program warned of a possible lower state, with a gap or unpaired spins, though true metals can get that warning too. None was searched for. The mean Hall coefficient's sign depends on the scattering: r²SCAN's for equal paths is the opposite of that for equal times, and so may be wrong. In r²SCAN its bands' parts of the mean Hall coefficient for equal paths nearly cancel, so unequal scattering could change even its sign. In r²SCAN its ρλ differs 2.8-fold between directions, so a polycrystal's Hall coefficient can lie far from this mean.", "r²SCAN": 1.5, "PBEsol": 1.34, "LAK": 1.8, "HSE06": 2.18}], "agreement": {"margin": 0.05, "all methods": {"on_each_member's_sign": {"agree": 3, "disagree": 0}, "on_each_pair's_order": {"agree": 2, "disagree": 1}}, "PBEsol against r²SCAN": {"on_each_member's_sign": {"agree": 3, "disagree": 0}, "on_each_pair's_order": {"agree": 2, "disagree": 1}, "mean_difference": -0.313, "mean_absolute_difference_as_percent_of_the_mean_size": 12.5, "mean_absolute_difference_in_changes_between_members_as_percent_of_their_mean_size": 5.3}, "LAK against r²SCAN": {"on_each_member's_sign": {"agree": 3, "disagree": 0}, "on_each_pair's_order": {"agree": 2, "disagree": 1}, "mean_difference": -0.367, "mean_absolute_difference_as_percent_of_the_mean_size": 22.6, "mean_absolute_difference_in_changes_between_members_as_percent_of_their_mean_size": 23.1}, "HSE06 against r²SCAN": {"on_each_member's_sign": {"agree": 3, "disagree": 0}, "on_each_pair's_order": {"agree": 2, "disagree": 1}, "mean_difference": -14.6, "mean_absolute_difference_as_percent_of_the_mean_size": 599.6, "mean_absolute_difference_in_changes_between_members_as_percent_of_their_mean_size": 741.2}}}, {"quantity": "the transverse magnetoresistance at 295 K, in 10 T and for a path of 10 nm, in %", "methods_and_checks": ["Plane-wave PAW DFT, on perfect crystals at zero pressure, some of which may really be disordered, or stable only at another pressure or temperature. The main method is r²SCAN. Every method takes the main one's 0 K lattice. The transport is semiclassical, and the scattering isn't calculated: all states are assumed to have equal paths. It's a mean over three axes at right angles, and has no lab check."], "members": [{"member": "ScFeB4 (Pbam)", "r²SCAN": 1.1, "PBEsol": 1.5, "LAK": 1.1, "HSE06": 0.96}, {"member": "ScCoB4 (Pbam)", "note": "In HSE06 the program warned of a possible lower state, with a gap or unpaired spins, though true metals can get that warning too. None was searched for.", "r²SCAN": 1.3, "PBEsol": 1.5, "LAK": 1.2, "HSE06": 1.2}, {"member": "ScNiB4 (Pbam)", "note": "In HSE06 the program warned of a possible lower state, with a gap or unpaired spins, though true metals can get that warning too. None was searched for.", "r²SCAN": 2.6, "PBEsol": 2.5, "LAK": 2.6, "HSE06": 2.1}], "agreement": {"margin": 0.01, "all methods": {"on_each_member's_sign": {"agree": 3, "disagree": 0}, "on_each_pair's_order": {"agree": 2, "disagree": 0, "too_close_to_tell": 1}}, "PBEsol against r²SCAN": {"on_each_member's_sign": {"agree": 3, "disagree": 0}, "on_each_pair's_order": {"agree": 2, "disagree": 0, "too_close_to_tell": 1}, "mean_difference": 0.167, "mean_absolute_difference_as_percent_of_the_mean_size": 14.0, "mean_absolute_difference_in_changes_between_members_as_percent_of_their_mean_size": 33.3}, "LAK against r²SCAN": {"on_each_member's_sign": {"agree": 3, "disagree": 0}, "on_each_pair's_order": {"agree": 3, "disagree": 0}, "mean_difference": -0.0333, "mean_absolute_difference_as_percent_of_the_mean_size": 2.0, "mean_absolute_difference_in_changes_between_members_as_percent_of_their_mean_size": 6.7}, "HSE06 against r²SCAN": {"on_each_member's_sign": {"agree": 3, "disagree": 0}, "on_each_pair's_order": {"agree": 3, "disagree": 0}, "mean_difference": -0.247, "mean_absolute_difference_as_percent_of_the_mean_size": 14.8, "mean_absolute_difference_in_changes_between_members_as_percent_of_their_mean_size": 26.7}}}]}